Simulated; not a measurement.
{"formula": "TaV2Se6", "space_group": "C2/m", "property": "relaxed structure and formation energy", "method": {"name": "r²SCAN+rVV10", "program": "dft", "known_error": "On layered crystals in our tests, it missed measured formation enthalpies by 0.08 eV per atom and volumes by 1.9% on average. Its competing phases and elements may have used any of our builds. Put on one zero, their energies agreed within 0.13 meV per atom in nine of ten, but about one magnetic run in fifty ended in another state."}, "notes": ["A learned potential took the relaxation's first steps, and DFT finished it. No distortion of lower symmetry was looked for, except any that an order of spins or orbitals brings, so the crystal may be unstable against one.", "The values with spin–orbit coupling rest on a further run, with no atom moved and the spins started along c. All the others leave it out.", "The hull is built from a list of measured and predicted phases of these elements, in the same method. Most of those were relaxed by a learned potential and then loosely by DFT, which in a few left the potential's cell as it was.", "In our tests the cohesive energies of 22 transition metals missed by 0.4 eV per atom on average, and a compound carries its elements' errors in proportion.", "The states at the Fermi level are averaged over about 0.1 eV.", "A label such as Se1 counts that element's sites, in the structure's order.", "The formation energy is relative to bcc Ta, bcc V and trigonal Se.", "Our list of phases has no other structure of this formula, so none was compared.", "Without a U, r²SCAN+rVV10 can turn an insulating sulfide or selenide with moments into a metal, as r²SCAN did GaV₄S₈ in our tests, though most such metals had no gap in HSE06 either.", "r²SCAN+rVV10 can give a metal moments that are too large, or that the real one lacks, and can choose the wrong order."], "caution": "Some of these results are doubtful; see the notes after them.", "values": {"formation_energy_eV_per_atom": -0.889, "energy_above_hull_meV_per_atom": 16, "cohesive_energy_eV_per_atom": 4.71, "band_gap_eV": 0.0, "states_at_fermi_level_per_eV_per_atom": 0.21, "unenhanced_sommerfeld_coefficient_mJ_per_K2_per_mol_of_atoms": 0.5, "density_g_per_cm3": 6.33, "volume_Å3_per_atom": 22.05, "magnetic_order": "ferromagnetic", "kind_of_order_is_decided_in_this_method": false, "net_moment_μB_per_formula_unit": 2.95, "formation_energy_with_spin_orbit_eV_per_atom": -0.889, "band_gap_with_spin_orbit_eV": 0.0, "states_at_fermi_level_with_spin_orbit_per_eV_per_atom": 0.21, "dimensions_of_bonding": 2, "is_polar": false, "nearest_neighbours_Å": {"V–Se": 2.43, "Ta–Se": 2.56}, "neighbours": {"Ta": "6 Se (2 at 2.56 and 4 at 2.57 Å) [TaSe₆ octahedron, angles 86 to 94°]", "V": "6 Se at 2.43 to 2.61 Å and 2 V at 3.25 Å [VSe₆ octahedron, angles 83 to 98°]", "Se1": "2 V at 2.54 Å and 1 Ta at 2.56 Å", "Se2": "3 V (1 at 2.43 and 2 at 2.52 Å)", "Se3": "2 Ta at 2.57 Å and 1 V at 2.61 Å"}, "shortest_distances_of_other_pairs_Å": {"Ta–Ta": 3.5, "Ta–V": 3.58}, "lowest_mixture_of_other_formulas": [{"formula": "V5Se8", "space_group": "C2/m", "share_of_atoms": 0.542, "formation_energy_eV_per_atom": -0.987, "structure_is_from": "the Materials Project"}, {"formula": "TaSe3", "space_group": "P2_1/m", "share_of_atoms": 0.333, "formation_energy_eV_per_atom": -0.762, "structure_is_from": "the Materials Project"}, {"formula": "Ta2VSe6", "space_group": "C2/m", "share_of_atoms": 0.125, "formation_energy_eV_per_atom": -0.933, "structure_is_from": "Alexandria"}], "energy_above_that_mixture_meV_per_atom": 16}, "structure": {"cell": {"a": 16.073, "b": 3.497, "c": 7.488, "beta": 109.42}, "sites": [["Ta", "2a", 0, 0, 0], ["V", "4i", 0.3251, 0, 0.6557], ["Se", "4i", 0.1682, 0, 0.0932], ["Se", "4i", 0.166, 0, 0.5792], ["Se", "4i", 0.4964, 0, 0.7459]], "relaxed_in": "r²SCAN+rVV10", "before_relaxation": {"source": "a calculated one from the Alexandria database", "space_group": "C2/m", "cell": {"a": 17.019, "b": 3.416, "c": 7.989, "beta": 115.01}, "sites": [["Ta", "2a", 0, 0, 0], ["V", "4i", 0.3264, 0, 0.6552], ["Se", "4i", 0.166, 0, 0.1047], ["Se", "4i", 0.1703, 0, 0.5715], ["Se", "4i", 0.4923, 0, 0.7504]]}}, "notes_on_the_results": {"notes": ["Through its 6 Se, Ta shares edges with 2 Ta and 4 V. Through its 6 Se, V shares edges with 2 Ta and 4 V.", "The strongest bonds, judged by their lengths, form layers, and the shortest contact between those is Se–Se at 3.72 Å.", "The magnetic order is undecided, since the lowest states are too close to rank with confidence.", "A distortion to a lower symmetry shifts atoms by up to 0.06 Å, which is averaged out in the structure that is given. Before that averaging, half of V has 6 Se (1 at 2.43, 4 at 2.53 and 1 at 2.60 Å) and half has 6 Se at 2.42 to 2.61 Å.", "It has no gap, as the valence and conduction bands overlap, by at least 0.49 eV.", "With spin–orbit coupling it has no gap, as the valence and conduction bands, of both spins together, overlap by at least 0.19 eV. Without it there is none, as they overlap by at least 0.26 eV. The two overlaps come from different k-points, so a change in them needn't all be the coupling's."]}, "run_times": {"relaxation_and_ground_state": ["The learned potential PET-OMat, first guess at the structure, which DFT may not use (9 atoms): 10 s on 4 vCPUs (AMD EPYC).", "r²SCAN+rVV10 single point (9 atoms, 60 k-points, spin-polarised): 17 s on 4 vCPUs (AMD EPYC).", "r²SCAN+rVV10 single point, 29 runs: from 6 s (9 atoms, 240 k-points, light settings) to 96 s (36 atoms, 90 k-points, spin-polarised, light settings) on 16 vCPUs (AMD EPYC), summing to 14 min.", "r²SCAN+rVV10 relaxation, 10 runs (spin-polarised): from 14 s (9 atoms, 192 k-points, 2 steps) to 3.9 min (36 atoms, 150 k-points, 5 steps) on 16 vCPUs (AMD EPYC), summing to 13 min.", "r²SCAN+rVV10 single point with band energies, 3 runs (18 atoms, 225 k-points, spin-polarised): from 50 s (bands at 27 k-points) to 1.8 min (bands at 191 k-points) on 16 vCPUs (AMD EPYC), summing to 3.8 min.", "r²SCAN+rVV10 single point with density of states (18 atoms, 54 k-points, 432-point k-mesh for the density of states, spin-polarised): 41 s on 16 vCPUs (AMD EPYC).", "r²SCAN+rVV10+SOC single point with density of states (18 atoms, 54 k-points, 432-point k-mesh for the density of states): 2.3 min on 16 vCPUs (AMD EPYC).", "r²SCAN+rVV10+SOC single point with band energies (18 atoms, 54 k-points, bands at 19 k-points): 66 s on 16 vCPUs (AMD EPYC).", "Together these used 9.4 vCPU-hours."]}}